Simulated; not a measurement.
{"formula": "Ba5Ga6F2", "space_group": "P-3c1", "property": "spin–orbit splittings at the band edges", "method": {"name": "r²SCAN with spin–orbit coupling", "program": "dft", "known_error": "In our tests on 11 semiconductors with no atom heavier than tellurium, r²SCAN's split-off energies were typically 5% under the measured ones (in Carrier and Wei, arXiv:cond-mat/0403409), while its gaps are usually too narrow, and its spin splittings have had only one test against measurement (Sakano et al., arXiv:1205.3005)."}, "notes": ["The bands, and so the gap, were made self-consistent with spin–orbit coupling, with no atom moved.", "The crystal has an inversion, which with time reversal keeps every level twofold, so no band's spins are split."], "values": {"r²SCAN_gap_without_the_coupling_eV": 0.75, "r²SCAN_gap_with_the_coupling_eV": 0.75, "valence_top_at": "Γ", "conduction_bottom_at": "K", "valence_spin_splitting_meV": 0, "valence_spin_splitting_coefficient_α_eV_Å": 0, "conduction_spin_splitting_meV": 0, "conduction_spin_splitting_coefficient_α_eV_Å": 0}, "structure": {"cell": {"a": 7.779, "c": 14.54}, "sites": [["Ba", "4d", "1/3", "2/3", 0.0202], ["Ba", "6f", 0.3524, 0, 0.25], ["Ga", "12g", 0.0213, 0.2091, 0.9243], ["F", "4d", "1/3", "2/3", 0.2046]], "relaxed_in": "r²SCAN", "starting_structure": "a guess, made by putting other elements into another crystal's structure, and relaxing or resizing it with learned potentials"}, "ground_state": {"method": "r²SCAN", "program": "dft", "energy_above_hull_meV_per_atom": 0, "magnetic_order": "none"}, "notes_on_the_results": {"notes": ["Without the coupling, neither edge is a threefold level that lies clear of the other bands, so no split-off energy is given.", "The remaining notes are on the crystal's structure and ground state.", "At its size, the gap in r²SCAN is typically 20 to 40% too narrow, by our tests, and can be under half the real one."]}, "run_times": {"this_property": ["r²SCAN+SOC single point with band energies (26 atoms, 36 k-points, with a search for the band edges over many further k-points): 45 s on 16 vCPUs (Intel Xeon)."]}}